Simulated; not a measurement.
{"formula": "Ca5Al", "space_group": "Pnma", "property": "relaxed structure and formation energy", "method": {"name": "r²SCAN", "program": "dft", "known_error": "On alloys and other crystals with few anions or none in our tests, it missed measured formation enthalpies by 0.05 eV per atom and volumes by 1.5% on average. Its competing phases and elements may have used any of our builds. Put on one zero, their energies agreed within 0.13 meV per atom in nine of ten, but about one magnetic run in fifty ended in another state."}, "notes": ["A learned potential took the relaxation's first steps, and DFT finished it. No distortion of lower symmetry was looked for, except any that an order of spins or orbitals brings, so the crystal may be unstable against one.", "The hull is built from a list of measured and predicted phases of these elements, in the same method. Most of those were relaxed by a learned potential and then loosely by DFT, which in a few left the potential's cell as it was.", "The states at the Fermi level are averaged over about 0.1 eV.", "A label such as Ca1 counts that element's sites, in the structure's order.", "The formation energy is relative to fcc Ca and fcc Al.", "Our list of phases has no other structure of this formula, so none was compared."], "caution": "Some of these results are doubtful; see the notes after them.", "values": {"formation_energy_eV_per_atom": -0.074, "energy_above_hull_meV_per_atom": 39, "cohesive_energy_eV_per_atom": 2.41, "band_gap_eV": 0.0, "states_at_fermi_level_per_eV_per_atom": 0.66, "unenhanced_sommerfeld_coefficient_mJ_per_K2_per_mol_of_atoms": 1.56, "density_g_per_cm3": 1.64, "volume_Å3_per_atom": 38.33, "magnetic_order": "ferromagnetic", "kind_of_order_is_decided_in_this_method": false, "net_moment_μB_per_formula_unit": 0.42, "dimensions_of_bonding": 3, "is_polar": false, "nearest_neighbours_Å": {"Ca–Al": 3.14}, "neighbours": {"Ca1": "2 Al at 3.14 and 3.19 Å (135° apart) and 8 Ca (4 at 3.88, 2 at 3.92 and 2 at 3.97 Å)", "Ca2": "2 Al at 3.16 and 3.22 Å (103° apart) and 8 Ca at 3.70 to 3.97 Å", "Ca3": "1 Al at 3.38 Å and 10 Ca at 3.75 to 4.10 Å", "Al": "8 Ca at 3.14 to 3.38 Å"}, "lowest_mixture_of_other_formulas": [{"formula": "Ca8Al3", "space_group": "P-1", "share_of_atoms": 0.611, "formation_energy_eV_per_atom": -0.185, "structure_is_from": "the Materials Project"}, {"formula": "Ca", "share_of_atoms": 0.389}], "energy_above_that_mixture_meV_per_atom": 39}, "structure": {"cell": {"a": 8.326, "b": 16.14, "c": 6.846}, "sites": [["Ca", "4c", 0.1087, 0.25, 0.1217], ["Ca", "8d", 0.037, 0.6353, 0.3442], ["Ca", "8d", 0.1824, 0.5596, 0.8565], ["Al", "4c", 0.2586, 0.25, 0.5506]], "relaxed_in": "r²SCAN", "before_relaxation": {"source": "a calculated one from the Open Quantum Materials Database", "space_group": "Pnma", "cell": {"a": 8.299, "b": 15.96, "c": 6.836}, "sites": [["Ca", "4c", 0.112, 0.25, 0.1162], ["Ca", "8d", 0.0381, 0.6336, 0.3444], ["Ca", "8d", 0.1811, 0.5604, 0.8545], ["Al", "4c", 0.2576, 0.25, 0.5493]]}}, "notes_on_the_results": {"notes": ["A rougher run with slight opposed spins ended close enough in energy to parallel spins that those may not be the lowest, so the kind of order isn't decided.", "The relaxed crystal is itself among the listed phases, one from OQMD.", "DFT often gives a metal weak moments that the real one lacks, so this one's may not be real."]}, "run_times": {"relaxation_and_ground_state": ["The learned potential PET-MAD, first guess at the structure, which DFT may not use (24 atoms): 10 s on 4 vCPUs (Intel Xeon).", "r²SCAN single point, 8 runs: from 31 s (24 atoms, 48 k-points, light settings) to 26 min (24 atoms, 48 k-points, spin-polarised, light settings) on 4 vCPUs, summing to 54 min.", "r²SCAN single point (48 atoms, 24 k-points, spin-polarised, light settings): 7.1 min on 16 vCPUs (Intel Xeon).", "r²SCAN relaxation, 2 runs (24 atoms): 35 s (108 k-points, 4 steps) and 6.0 min (48 k-points, spin-polarised, 6 steps) on 16 vCPUs.", "r²SCAN relaxation (24 atoms, 108 k-points, spin-polarised, 3 steps): 7 s on one H100 GPU.", "r²SCAN relaxation (24 atoms, 48 k-points, 6 steps): 3.0 min on 4 vCPUs (Intel Xeon Platinum 8259CL).", "r²SCAN relaxation (24 atoms, 108 k-points, spin-polarised, 4 steps): 9.4 min on 16 vCPUs (Intel Xeon).", "r²SCAN single point with band energies (24 atoms, 108 k-points, bands at 86 k-points, spin-polarised): 4.3 min on 16 vCPUs (Intel Xeon).", "Together these used 11 vCPU-hours and 7 s of an H100."]}}